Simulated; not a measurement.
{"material": "amorphous SiO₂/largely crystalline HfO₂ with an oxide layer of 75% Ti and 25% C", "family": "dipole layers between amorphous silica and largely crystalline hafnia", "design": {"dopant": "Ti", "codopant": "C", "share": 25}, "added_cations_1e14_per_cm2": {"C": 1.81, "Ti": 5.44}, "method": "Learned potentials made this structure. NEP89 quenched the two films, and PET-MAD relaxed them, and then, with every mass set to 25 u, melted the middle of the stack at 5000 K, held it at 3200 K for 4.5 ps, cooled it to 1400 K in 9 ps and then to 100 K, and relaxed it. r²SCAN at 500 eV (PAW, Γ point, dipole correction) then relaxed it for up to 12 steps, towards 0.12 eV/Å. Atoms tagged 0 stayed where the potentials put them, and those tagged 2 moved as one body. The undoped stacks' and crystalline oxides' values were calculated beforehand in the DFT code, with the same PAW files. A threshold shift is the vacuum step of a blank, which is the same stack with a layer of HfO₂, less this stack's. In trials with C alone, no chain of bonds joined the silica to the hafnia in 12 of 16 cells. The shift of such a cell is that of two separate faces with the oxide between them, and not of a bonded gate stack. About half of the carbon was free CO₂.", "check_against_measurements": "This method missed its check: for six elements, differences between mean shifts were 0.32 V off, where 0.25 was allowed and predicting no change gives 0.44. That supports a large change's direction, and not its size. The other quantities are unchecked. No measured shift was compared for C. Measured with Ti alone, in other stacks: about +0.25 V for 1 nm of its oxide (Maeng et al., Applied Physics Letters 96, 082905, 2010).", "limits": "There is no silicon channel, gate metal or fixed charge, and the layer was put at the interface by hand. The potentials have no explicit long-range electrostatics. PET-MAD's energies favour large dipoles more than r²SCAN's do, so it probably exaggerates differences between layers. The slab's free faces can set its gap. The melt's height is fixed by an assumed volume for each oxide, which the added thickness mostly repeats.", "note": "This is one small glass. Its step scatters from glass to glass by 0.6 to 1.2 V, depending on the layer, so only the mean of many is a prediction. A state's shares are as the DFT code divides it among the atoms, and another division would give other shares.", "zero_of_the_shifts": "The blank only adds HfO₂ to HfO₂, which should shift nothing, yet its vacuum step lies 0.26 ± 0.05 V from that of the stack with no layer, for an unknown cause. So the zero of these shifts is unsure by about that much, and those from the blank were mostly more negative than the measured ones. This layer's mean shift is negative from the blank and positive from the stack with no layer, so the calculation doesn't show which way it moves a threshold.", "threshold_shift_of_all_cells_V": {"mean": -0.143, "standard_error": 0.059, "cells": 124, "mean_from_the_stack_with_no_layer": 0.131}, "r2SCAN": {"vacuum_step_hafnia_less_silica_eV": -1.404, "slab_gap_eV": 2.952, "highest_filled_state_shares": {"Si": 0.0, "O": 0.95, "Hf": 0.05, "Ti": 0.0, "C": 0.0}, "lowest_empty_state_shares": {"Si": 0.0, "O": 0.22, "Hf": 0.02, "Ti": 0.75, "C": 0.0}, "threshold_shift_V": -0.998, "largest_force_left_eV_per_angstrom": 1.63, "dopants": {"C": {"effective_coordination_number": 2.31, "oxygen_bond_angstrom": 1.21, "share_of_its_oxygens_on_Si": 0.4, "share_of_its_oxygens_on_Hf": 0.0}, "Ti": {"effective_coordination_number": 4.16, "oxygen_bond_angstrom": 1.874, "share_of_its_oxygens_on_Si": 0.3, "share_of_its_oxygens_on_Hf": 0.65}}, "Si_O_Si_bridges": 43, "oxygens_on_one_Si": 10, "O_O_bonds": 0}, "structure_from_the_learned_potentials": {"cell_angstrom": [10.5, 10.5, 29.0], "elements": "Si O O O O O Si Si Si O O Si O O O O Si O Si O O Si Si O O O Si O O Si O O Si Si O Si O Si O O Si Si Si O O O O O Si O O O O O O O O O Si O O O Si O Si O Si O O O Si O Hf Hf Hf O O O O O O O O O O O O Hf Hf Hf O O Hf Hf Hf O Hf Hf O Hf Hf O O O O O Hf O O O Hf Hf O Hf O O O Hf O Hf O O O O O O O O Hf O O O O O O Hf Hf Hf O Hf O O O O Ti O Ti Ti O O Ti O O O O O C O O O O Ti O C Ti O O O", "tags": "111000101110100101011000000101000111100011001001010100101011011010010101222211222112211111121122212121211122111121112212211112222212212122211122111111111111111111111111", "positions_angstrom": [[9.239, 6.523, 11.231], [9.498, 4.597, 9.482], [5.857, 0.004, 10.735], [1.648, 9.165, 5.504], [3.771, 7.743, 5.127], [7.476, 1.032, 5.768], [3.156, 0.644, 13.309], [8.667, 5.42, 8.181], [1.397, 8.8, 13.574], [5.045, 3.643, 14.658], [6.512, 4.444, 10.137], [5.131, 8.196, 5.914], [0.615, 9.476, 12.307], [7.151, 5.95, 8.061], [3.136, 3.356, 7.07], [8.135, 5.514, 11.906], [9.757, 3.975, 6.158], [1.836, 6.548, 15.983], [4.71, 3.02, 7.042], [4.726, 0.68, 13.03], [1.687, 4.415, 9.218], [0.182, 9.459, 6.12], [2.316, 7.725, 5.823], [6.136, 0.165, 7.79], [9.752, 8.157, 5.783], [8.655, 4.036, 7.347], [6.038, 0.501, 6.23], [1.238, 8.002, 9.856], [9.465, 2.635, 5.353], [0.416, 4.621, 10.249], [4.958, 1.707, 6.104], [1.26, 6.576, 5.404], [10.224, 6.617, 5.968], [5.942, 1.055, 12.025], [5.484, 2.463, 11.314], [6.103, 2.899, 9.87], [6.366, 8.962, 15.318], [5.891, 5.716, 7.072], [1.317, 1.88, 8.371], [0.708, 3.971, 6.875], [6.698, 0.204, 9.323], [4.424, 4.707, 13.581], [0.189, 0.71, 8.53], [9.818, 6.382, 7.54], [6.367, 7.103, 10.75], [0.458, 9.828, 7.696], [9.933, 0.17, 5.405], [7.246, 1.75, 9.541], [9.016, 1.282, 6.121], [0.713, 3.499, 11.384], [6.062, 6.858, 5.898], [0.177, 0.426, 10.131], [9.345, 1.273, 7.742], [4.539, 5.926, 7.963], [3.489, 7.78, 9.779], [2.402, 7.455, 7.433], [8.684, 6.87, 9.674], [9.585, 5.311, 5.23], [1.272, 10.442, 11.21], [2.952, 4.251, 13.006], [4.741, 8.423, 7.484], [2.135, 1.113, 12.035], [6.594, 5.554, 11.339], [5.104, 2.772, 8.586], [7.686, 8.023, 10.349], [5.697, 9.625, 5.407], [1.774, 3.389, 7.94], [0.243, 5.973, 11.209], [5.662, 4.224, 6.472], [1.581, 7.202, 13.333], [3.788, 7.325, 8.24], [7.635, 9.356, 9.455], [4.322, 4.513, 23.434], [7.822, 9.765, 23.452], [6.072, 1.848, 22.337], [7.822, 0.733, 22.059], [2.266, 1.915, 20.101], [8.286, 10.229, 15.057], [6.073, 8.471, 23.821], [4.323, 3.26, 21.849], [7.826, 8.515, 21.866], [7.714, 7.333, 18.271], [4.896, 4.787, 17.144], [6.07, 5.66, 23.866], [6.068, 0.414, 23.873], [2.072, 4.719, 18.978], [6.387, 1.982, 20.188], [9.372, 6.099, 18.03], [4.07, 8.454, 19.743], [6.109, 1.211, 18.409], [6.02, 7.695, 20.111], [4.322, 0.732, 22.052], [6.076, 6.084, 18.376], [0.838, 3.381, 19.716], [4.321, 9.767, 23.448], [0.821, 0.734, 22.052], [0.822, 4.514, 23.439], [6.644, 3.699, 16.032], [4.324, 8.512, 21.865], [3.771, 2.357, 16.197], [7.82, 4.513, 23.437], [2.465, 7.386, 20.298], [2.572, 0.417, 23.87], [2.401, 3.792, 16.393], [7.615, 10.248, 18.458], [2.386, 9.717, 19.389], [2.573, 7.103, 22.346], [9.568, 3.221, 23.812], [6.468, 4.861, 19.781], [4.293, 2.24, 18.267], [2.94, 5.545, 17.461], [0.742, 8.554, 19.688], [9.575, 8.473, 23.822], [7.938, 8.662, 19.771], [10.164, 4.62, 16.839], [9.638, 9.91, 20.002], [7.822, 5.988, 22.054], [9.571, 1.851, 22.341], [0.092, 9.633, 17.731], [9.573, 7.104, 22.347], [2.574, 5.662, 23.867], [9.497, 7.329, 20.118], [9.698, 1.881, 15.779], [9.57, 4.592, 19.475], [0.751, 7.13, 18.197], [2.573, 3.221, 23.804], [0.817, 3.261, 21.855], [9.573, 0.416, 23.873], [2.572, 1.85, 22.335], [7.821, 3.261, 21.852], [2.697, 0.86, 16.953], [9.572, 5.661, 23.867], [0.823, 5.986, 22.053], [9.469, 7.306, 16.325], [0.822, 8.512, 21.865], [9.49, 0.79, 18.476], [0.822, 9.768, 23.448], [6.072, 7.104, 22.345], [6.071, 3.219, 23.806], [7.866, 3.463, 19.796], [0.489, 2.266, 18.02], [4.201, 7.061, 18.229], [4.323, 5.986, 22.048], [2.572, 8.474, 23.819], [2.049, 5.757, 14.316], [5.517, 5.199, 12.487], [0.427, 8.182, 16.541], [3.07, 0.887, 18.73], [2.822, 9.603, 13.642], [0.797, 4.146, 14.35], [8.704, 1.783, 14.125], [4.754, 10.259, 18.938], [10.214, 1.962, 13.205], [7.528, 5.076, 17.226], [8.694, 8.035, 11.684], [7.871, 3.325, 14.558], [7.32, 9.585, 15.17], [5.864, 1.882, 16.389], [2.579, 9.668, 10.5], [2.732, 1.793, 14.369], [9.556, 2.047, 20.174], [1.278, 2.984, 12.998], [7.316, 1.114, 12.877], [2.336, 8.44, 10.026], [0.406, 3.187, 16.28], [0.635, 9.064, 14.939], [7.898, 2.338, 18.065], [3.884, 5.966, 14.479]]}, "structure_after_r2SCAN": {"cell_angstrom": [10.5, 10.5, 29.0], "elements": "Si O O O O O Si Si Si O O Si O O O O Si O Si O O Si Si O O O Si O O Si O O Si Si O Si O Si O O Si Si Si O O O O O Si O O O O O O O O O Si O O O Si O Si O Si O O O Si O Hf Hf Hf O O O O O O O O O O O O Hf Hf Hf O O Hf Hf Hf O Hf Hf O Hf Hf O O O O O Hf O O O Hf Hf O Hf O O O Hf O Hf O O O O O O O O Hf O O O O O O Hf Hf Hf O Hf O O O O Ti O Ti Ti O O Ti O O O O O C O O O O Ti O C Ti O O O", "tags": "111000101110100101011000000101000111100011001001010100101011011010010101222211222112211111121122212121211122111121112212211112222212212122211122111111111111111111111111", "positions_angstrom": [[9.187, 6.399, 11.263], [9.41, 4.567, 9.48], [5.532, -0.091, 10.533], [1.648, 9.165, 5.504], [3.771, 7.743, 5.127], [7.476, 1.032, 5.768], [2.945, 0.709, 13.263], [8.667, 5.42, 8.181], [1.09, 8.919, 13.55], [4.82, 3.64, 14.583], [6.449, 4.376, 10.179], [5.131, 8.196, 5.914], [0.342, 9.647, 12.299], [7.151, 5.95, 8.061], [3.136, 3.356, 7.07], [8.048, 5.422, 11.934], [9.757, 3.975, 6.158], [1.176, 6.468, 15.645], [4.71, 3.02, 7.042], [4.509, 0.541, 12.952], [1.621, 4.306, 9.299], [0.182, 9.459, 6.12], [2.316, 7.725, 5.823], [6.136, 0.165, 7.79], [9.752, 8.157, 5.783], [8.655, 4.036, 7.347], [6.038, 0.501, 6.23], [1.175, 7.833, 9.899], [9.465, 2.635, 5.353], [0.304, 4.474, 10.277], [4.958, 1.707, 6.104], [1.26, 6.576, 5.404], [10.224, 6.617, 5.968], [5.7, 0.834, 11.889], [5.399, 2.348, 11.323], [6.057, 2.831, 9.908], [5.919, 7.788, 14.659], [5.891, 5.716, 7.072], [1.317, 1.88, 8.371], [0.708, 3.971, 6.875], [6.615, 0.138, 9.325], [4.221, 4.711, 13.529], [0.189, 0.71, 8.53], [9.818, 6.382, 7.54], [6.329, 7.048, 10.763], [0.458, 9.828, 7.696], [9.933, 0.17, 5.405], [7.192, 1.66, 9.621], [9.016, 1.282, 6.121], [0.327, 3.214, 11.337], [6.062, 6.858, 5.898], [0.075, 0.418, 10.098], [9.345, 1.273, 7.742], [4.539, 5.926, 7.963], [3.435, 7.742, 9.782], [2.402, 7.455, 7.433], [8.665, 6.817, 9.696], [9.585, 5.311, 5.23], [1.157, 10.444, 11.174], [2.778, 4.261, 12.848], [4.741, 8.423, 7.484], [2.015, 1.123, 11.931], [6.509, 5.499, 11.369], [5.104, 2.772, 8.586], [7.661, 7.957, 10.39], [5.697, 9.625, 5.407], [1.774, 3.389, 7.94], [0.184, 5.821, 11.252], [5.662, 4.224, 6.472], [1.489, 7.443, 13.092], [3.788, 7.325, 8.24], [7.576, 9.319, 9.546], [3.257, 4.09, 22.999], [6.757, 9.342, 23.018], [5.006, 1.426, 21.903], [6.757, 0.31, 21.625], [1.218, 1.511, 19.698], [7.669, 9.293, 14.561], [5.008, 8.048, 23.387], [3.258, 2.837, 21.415], [6.76, 8.092, 21.432], [6.732, 6.852, 17.783], [3.552, 4.404, 17.0], [5.004, 5.237, 23.432], [5.003, -0.009, 23.439], [0.948, 4.315, 18.781], [5.432, 1.506, 19.756], [8.316, 5.59, 17.415], [3.046, 8.101, 19.331], [5.116, 0.728, 17.987], [5.002, 7.254, 19.645], [3.257, 0.31, 21.617], [5.004, 5.666, 17.924], [-0.264, 2.943, 19.357], [3.256, 9.344, 23.014], [-0.244, 0.311, 21.618], [-0.244, 4.091, 23.005], [6.398, 2.938, 15.708], [3.259, 8.089, 21.431], [3.019, 2.485, 16.199], [6.755, 4.09, 23.003], [1.433, 6.975, 19.836], [1.506, -0.006, 23.435], [1.206, 3.546, 16.13], [6.628, 9.79, 18.0], [1.352, 9.329, 18.941], [1.508, 6.68, 21.912], [8.503, 2.798, 23.378], [5.427, 4.45, 19.316], [3.401, 1.885, 18.104], [1.713, 5.334, 17.318], [-0.286, 8.103, 19.25], [8.51, 8.05, 23.388], [6.936, 8.191, 19.32], [8.964, 3.913, 16.216], [8.621, 9.463, 19.568], [6.757, 5.565, 21.619], [8.506, 1.428, 21.907], [-0.888, 9.071, 17.358], [8.508, 6.681, 21.913], [1.508, 5.238, 23.432], [8.485, 6.901, 19.688], [8.528, 1.062, 15.723], [8.504, 4.161, 18.931], [-0.215, 6.578, 17.752], [1.508, 2.798, 23.37], [-0.248, 2.838, 21.421], [8.508, -0.007, 23.439], [1.507, 1.427, 21.901], [6.756, 2.838, 21.418], [1.716, 0.874, 16.623], [8.506, 5.238, 23.433], [-0.242, 5.563, 21.619], [8.661, 6.796, 15.758], [-0.243, 8.088, 21.431], [8.482, 0.303, 18.011], [-0.243, 9.345, 23.014], [5.007, 6.68, 21.911], [5.005, 2.796, 23.372], [6.815, 3.044, 19.383], [-0.54, 1.8, 17.655], [3.17, 6.725, 17.853], [3.258, 5.563, 21.614], [1.507, 8.05, 23.385], [1.815, 5.918, 13.984], [5.369, 5.192, 12.472], [-0.401, 7.721, 16.11], [2.056, 0.544, 18.33], [2.432, 9.791, 13.817], [0.459, 4.563, 13.73], [8.376, 1.22, 13.907], [3.726, 9.83, 18.448], [10.199, 1.942, 13.991], [6.477, 4.617, 16.773], [8.663, 7.92, 11.725], [7.42, 2.7, 14.021], [6.804, 8.519, 14.602], [4.919, 1.547, 16.066], [2.428, 9.566, 10.543], [2.534, 1.97, 14.185], [8.471, 1.625, 19.755], [1.11, 3.129, 13.004], [7.153, 0.563, 12.569], [2.245, 8.325, 10.065], [-0.457, 2.572, 15.925], [0.134, 8.914, 14.778], [6.924, 1.934, 17.619], [3.619, 5.971, 14.377]]}, "run_times": ["melt and quench of 2 cells with the learned potential PET-MAD, 64 runs (168 atoms): 2,254 to 6,858 s each on 4 vCPUs (AMD EPYC, Intel Xeon).", "r²SCAN relaxation, 124 runs (168 atoms): 97 to 1,110 s each on 16 vCPUs (AMD EPYC, Intel Xeon).", "HSE06 single point, 4 runs (168 atoms): 434 to 783 s each on 16 vCPUs (AMD EPYC, Intel Xeon)."]}